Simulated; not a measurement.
{"formula": "CaAgAl2", "space_group": "R-3m", "property": "optical response and colour of a metal", "method": {"name": "r²SCAN", "program": "dft", "known_error": "In our tests on 21 metals, its reflectance near 633 nm missed the measured one by 4 percentage points in the median, but by 19 to 28 in copper, TiN and AuAl₂, and in an earlier test by 38 in VN."}, "notes": ["The spectrum is that of independent particles, without local fields or spin–orbit coupling. The free electrons' damping isn't calculated, but taken as 0.1 eV. The transitions between bands are smeared by 0.1 eV, and their lifetimes, which would smooth peaks and dips, are left out.", "A reflectance is a flat surface's at normal incidence, and the colour is that of its mirror reflection in daylight. They and ε are means over polarisations. The film is free-standing and has that mean ε, and the sunlight is AM1.5G. The sphere is far smaller than the wavelength, and a value for a range is a mean over photon energy.", "r²SCAN puts the filled d bands of Ag too high, so any transitions from them begin too low, in a true metal by some tenths of an eV.", "The lowest plasmon is taken as the first energy at which ε₁ rises through zero with an ε₂ under 2, or under 5 if that zero is sharp. The strongest peak of energy loss can lie far higher. Over 8 eV ε₁ often grazes zero, so the plasmon can be many eV wide, and another zero could have counted. Its energy hasn't been tested against measurement."], "caution": "The crystal's structure or ground state is in some doubt; see the notes after the results.", "values": {"unscreened_plasma_energy_of_free_electrons_eV": 4.48, "least_unscreened_plasma_energy_over_polarisations_eV": 3.83, "polarisation_of_plasmon_and_onset": "across c", "lowest_plasmon_eV": 12.47, "interband_onset_eV": null, "reflectance_percent": {"450 nm": 58, "550 nm": 61, "633 nm": 63, "650 nm": 63}, "permittivity_at_633_nm": {"ε1": -8.3, "ε2": 19}, "interband_ε2": {"0.5 eV": 60, "0.75 eV": 44, "1 eV": 44, "1.25 eV": 32, "1.5 eV": 25, "2 eV": 18, "3 eV": 10, "5 eV": 4.4}, "plasmonic_quality_−ε1/ε2_at_633_nm": 0.43, "colour_CIELAB": {"L*": 82, "a*": 1, "b*": 3, "C*": 3}, "sunlight_absorbed_by_an_opaque_piece_percent": 35, "daylight_through_a_10_nm_film_percent": 26, "width_of_hyperbolic_range_eV": 0.0, "absorption_of_a_small_sphere_in_water_um2_per_um3": {"400 to 700 nm": 19, "700 to 1350 nm": 4.6}, "mean_interband_ε2_from_800_to_2500_nm": 40}, "structure": {"cell": {"a": 5.587, "c": 26.81}, "sites": [["Ca", "3a", 0, 0, 0], ["Ca", "6c", 0, 0, 0.1435], ["Ag", "3b", 0, 0, 0.5], ["Ag", "6c", 0, 0, 0.3352], ["Al", "18h", 0.1644, 0.8356, 0.2512]], "relaxed_in": "r²SCAN", "starting_structure": "a guess, made by putting other elements into another crystal's structure, and relaxing or resizing it with learned potentials"}, "ground_state": {"method": "r²SCAN", "program": "dft", "energy_above_hull_meV_per_atom": 1, "magnetic_order": "none"}, "notes_on_the_results": {"notes": ["The free electrons' plasma energy is 4.48 eV (4.8 across c and 3.8 along c). The plasmon is given for light polarised across c, where the crystal conducts best. With the transitions between bands, the lowest plasmon lies at 12.47 eV, where that polarisation's ε₁ rises through zero and ε₂, with the free electrons' part, is 0.66.", "For light polarised across c, the ε₂ of the transitions between bands is already over 1 at 0.3 eV, the lowest energy that is looked at, so no onset is given. A clear window, in which it stays under 1 just above the plasmon, is looked for only where the plasmon lies under 5 eV.", "The absorption of a small sphere of it in water has no strong, clear peak between 0.5 and 5 eV, but rises to 122 μm² per μm³ by 5 eV. The sphere's plasmon needs ε₁ near −3.5 and a small ε₂.", "The remaining notes are on the crystal's structure and ground state.", "Learned potentials relaxed some other structures of this formula and put them higher, and DFT didn't calculate them, so one may still be lower."]}, "run_times": {"this_property": ["r²SCAN single point with independent-particle optics (12 atoms, 256 k-points, 85 empty bands, k·p interpolation between the k-points): 50 min on 4 vCPUs (AMD EPYC)."]}}